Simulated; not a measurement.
{"formula": "TiAs2O7", "space_group": "C2/c", "property": "point defect", "of": {"defect": "interstitial Ti"}, "method": {"name": "r²SCAN supercell at one k-point, searched from several starting structures in PBEsol, relaxed in VASP, given its energies by single points in our DFT code, corrected for its size, and set against HSE06's band edges", "program": "VASP 6.6.1 for the supercells' structures, with our DFT code for their energies, our DFT code for the band edges and the permittivity, and pydefect 0.10.1 for the correction", "known_error": "This sort of defect wasn't checked systematically, but donors' levels deeper than 0.1 eV were 0.4 eV from measured ones on average, and anion vacancies' 0.6 eV; formation energies were 0.5 eV off for Schottky and Frenkel pairs, nearly all in halides, and a like calculation of neutral oxygen vacancies was 0.8 eV off. All those tests but the oxygen vacancies' had VASP's energies for the supercells, and not our DFT code's. The cells weren't relaxed again in our DFT code, which would usually change the energies only slightly. A capture's relaxation and emission peak are more sensitive to that."}, "notes": ["Charges from +4 to +2 were calculated, in a supercell of 80 atoms whose images lie 10.3 Å apart. There, at one mean-value k-point, away from Γ, VASP relaxed eight defect structures with PBEsol, and then, with r²SCAN, the best at each charge that the defect held. A relaxation stops, often at its first step in the second functional, once it is predicted to gain under 4 meV more in the first or 8 meV in the second, and that gain is counted. One that runs out of steps may have up to 50 meV left. The size correction (after Kumagai and Oba) uses a static permittivity of 14 to 21 by axis.", "Where Ti has a partly filled d or f shell, its levels are less sure, since r²SCAN misplaces such a shell.", "The remaining notes are on the crystal's structure and ground state.", "In a wide-gap oxide of Ti, V, Nb, Ta, Mo or W, the gap in r²SCAN is typically 0 to 15% below the measured edge of absorption, by our tests."], "caution": "Some of these results are doubtful; see the notes after them.", "values": {"host_band_gap_eV": 4.58, "stable_charges": [4, 3, 2, 1], "further_charges_may_be_stable": true, "transition_levels": [{"charges": "+4/+3", "above_valence_band_eV": 2.4, "below_conduction_band_eV": 2.18}, {"charges": "+3/+2", "above_valence_band_eV": 3.5, "below_conduction_band_eV": 1.08}, {"charges": "+2/+1", "above_valence_band_eV": null, "below_conduction_band_eV": null}], "formation_energy_with_fermi_level_at_valence_band_top_eV": {"+4": -8.0, "+3": -5.6, "+2": -2.09, "+1": null}, "formation_energy_with_fermi_level_in_mid_gap_eV": 1.16, "growth_for_these_energies": {"favours_the_defect": "most", "chemical_potentials_from_elements_at_0_K_eV": {"Ti": -7.37}, "in_equilibrium_with": ["solid TiO₂ from the Materials Project", "solid As₂O₃ from the Materials Project"]}, "opposite_growth": {"chemical_potentials_from_elements_at_0_K_eV": {"Ti": -8.18}, "in_equilibrium_with": ["O₂ gas at 1000 K and 1 bar", "solid AsO₂ from the Materials Project"], "adds_to_formation_energy_eV": 0.81}, "unpaired_electrons": {"+4": 0, "+3": 1, "+2": 0}, "capture_of_a_carrier": {"charge_before": 3, "captures": "hole", "zero_phonon_line_eV": 2.4, "relaxation_energy_eV": 0.84, "mean_phonon_energy_meV": 84, "huang_rhys_factor": 10.0, "classical_barrier_to_nonradiative_capture_eV": 0.73, "emission_peak_if_radiative_eV": 1.56, "emission_width_at_300_K_eV": 0.65}}, "structure": {"cell": {"a": 6.903, "b": 7.973, "c": 9.459, "beta": 103.96}, "sites": [["Ti", "4a", 0, 0, 0], ["As", "8f", 0.1945, 0.3664, 0.1988], ["O", "4e", 0, 0.4716, 0.25], ["O", "8f", 0.1059, 0.1817, 0.13], ["O", "8f", 0.1296, 0.1607, 0.6466], ["O", "8f", 0.2408, 0.0086, 0.9228]], "relaxed_in": "r²SCAN", "starting_structure": "a measured one from the Crystallography Open Database"}, "ground_state": {"method": "r²SCAN", "program": "our DFT code", "energy_above_hull_meV_per_atom": 0, "magnetic_order": "none"}, "notes_on_the_results": {"notes": ["Aligned by the mean electrostatic potential, HSE06's valence-band top lies 0.79 eV below r²SCAN's, and its conduction-band bottom 0.54 eV above r²SCAN's, whose gap is 3.26 eV with the supercell's settings. Unless it is said below, a deep level stays put while those edges move, so its depth changes by that edge's shift.", "The formation energies and levels are from single points in our DFT code with r²SCAN, at the same k-point, on the structures that VASP relaxed: the perfect cell's and the defect's at charges of +4, +3 and +2. The elements' energies are our DFT code's too, as the chemical potentials are. The structures, the spins, the orbitals that decide which states count, the band masses and the relaxation that follows a capture are VASP's. So are r²SCAN's own gap and band edges above, and the energy by which the perfect crystal traps a carrier, which therefore compares only roughly with the energies here.", "The level (+2/+1) isn't settled: at a charge of +1, its electron might trap itself in so polar a crystal, and no distortion that would trap it was calculated. It isn't known whether the defect can turn negative.", "At a charge of +4, it has 6 O at 1.93 to 2.01 Å. At a charge of +3, with one unpaired electron and 72% of the atoms' spin on one Ti, it has 6 O at 1.98 to 2.04 Å. At a charge of +2, it has 6 O at 1.79 to 2.18 Å.", "From its element at 0 K, whatever else that would form, it costs 7.37 eV less.", "At a charge of +3 the defect can capture a hole from the valence-band top, which frees 2.40 eV. The atoms then move, by 1.5 amu^½ Å in mass-weighted distance, and give 0.84 eV to phonons, so the emission peaks at 1.56 eV. Of that relaxation, 0.40 eV is the correction for the cell's size, mostly for the ions' polarisation beyond it. The motion and its forces are only those within the cell. By the forces that set off that motion, the phonons' mean energy is 84 meV, and so the Huang–Rhys factor is 10.0. That makes the band 0.63 eV wide at half its height in the cold, and 0.65 eV at 300 K. The two states' parabolas cross 0.73 eV up, which is the classical barrier to capture without light. Any error in HSE06's gap passes into these energies. Stiff modes rule the phonons' mean energy, so the Huang–Rhys factor is a lower bound. This isn't the light of a transition within Ti's own d or f shells, which wasn't calculated. The hole is taken from its band's edge, though by this method it first traps itself in this crystal, by 0.76 eV, which would lower the zero-phonon line by as much. In our tests in GaN, this method's emission peaks were 0.15 to 0.9 eV too low.", "These further numbers aren't settled. With a calculated band mass of 1.3 free-electron masses, a hydrogen-like model would bind the electron at a charge of +1 by roughly 0.24 eV.", "Whether a charge more negative than +1 is stable isn't known, since that turns on an energy that this method can't give.", "These numbers aren't settled, and are only for information. With the Fermi level at the valence-band top, the formation energy came out at 2.25 eV or less at a charge of +1 and 6.77 eV or less at 0. A bound isn't a run's energy, but that of the next charge with a weakly bound carrier added.", "O₂ is taken as no richer than at 1000 K and 1 bar, and all else is at 0 K. With the Fermi level less than 2.00 eV above the valence-band top its energy is below zero, so it would form until it had pushed the Fermi level back.", "The size correction reaches 2.4 eV, so the energy at a charge of +4 and +3 is less sure. Each charge's spin was chosen at a k-point that splits degenerate levels, and in PBEsol unless another came close there, so a higher one may be the true one. Only its likeliest places were calculated, so a lower one may have been missed. Only the nearest neighbours are listed, so longer bonds may be left out. In such a compound of Ti, HSE06's gap may be too wide as well as too narrow, and the levels' depths err with it. The edges' error also passes into the formation energies of charged states, and of those with a shallow or localised carrier.", "Another form of this crystal is 5 meV per atom lower, so this one may be unstable to a distortion that this supercell can't hold."]}, "run_times": {"this_property": ["Our DFT code, r²SCAN single point, 5 runs: from 10 s (20 atoms, 45 k-points) to 1.8 min (81 atoms, 1 k-point, spin-polarised, charged cell) on 4 vCPUs, summing to 4.4 min.", "Our DFT code, HSE06 single point with band energies (20 atoms, 30 k-points, bands at 3 k-points): 74 s on 16 vCPUs (AMD EPYC).", "Our DFT code, r²SCAN single point with band energies (20 atoms, 75 k-points, bands at 4 k-points): 29 s on 4 vCPUs (AMD EPYC).", "Our DFT code, r²SCAN DFPT Γ-point phonons, permittivity and Born charges with their ground state (20 atoms, 45 k-points, further k-points of its own for the field's response): 58 s on 16 vCPUs (AMD EPYC).", "pydefect, finite-size charge corrections, 13 runs: 2 to 4 s each on 4 vCPUs (AMD EPYC), summing to 37 s.", "Its runs, timed or not, include those on the perfect crystal, and any on an element, but not those behind its hull of competing phases."]}}